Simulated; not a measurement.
{"formula": "Na2ZnSiO4", "space_group": "Pna2_1", "property": "infrared spectrum", "method": {"name": "r²SCAN, from the harmonic vibrations at Γ and the Born charges", "program": "dft", "known_error": "In our tests of r²SCAN on 200 measured infrared and Raman lines of 41 crystals, half of the frequencies were within 1.6% and nine in ten within 7%, soft ones worst, but no intensity was compared with a measurement."}, "notes": ["By symmetry, the optical modes are 24A2, seen in Raman spectra alone; and 23A1 + 23B1 + 23B2, seen in both Raman and infrared spectra.", "Only a few kinds of bond are examined in naming a mode's motion, so it may also stretch others.", "The lines are at their harmonic, transverse frequencies. Stability away from Γ wasn't calculated. Intensities are areas, averaged over directions and for a mole of the formula as it's written. A relative one has the largest as 100, and is null where symmetry forbids the line. Brackets give the direction of the field that is absorbed. Only the main shares of the kinetic energy are given.", "The remaining notes are on the crystal's structure and ground state.", "The gap in r²SCAN is typically 20 to 30% too narrow, by our tests."], "structure": {"cell": {"a": 10.816, "b": 5.229, "c": 7.087}, "sites": [["Na", "4a", 0.0921, 0.2525, 0], ["Na", "4a", 0.1571, 0.7883, 0.2468], ["Zn", "4a", 0.1564, 0.7982, 0.7493], ["Si", "4a", 0.094, 0.3034, 0.498], ["O", "4a", 0.0533, 0.7623, 0.9727], ["O", "4a", 0.1094, 0.6132, 0.5248], ["O", "4a", 0.1455, 0.1649, 0.689], ["O", "4a", 0.1694, 0.2196, 0.3067]], "relaxed_in": "r²SCAN", "starting_structure": "a calculated one from the Materials Project"}, "values": {"infrared_active_lines": 69, "strongest_line_cm-1": 893, "its_intensity_km_per_mol": 709, "total_intensity_km_per_mol": 3809, "highest_polar_longitudinal_frequency_cm-1": 997, "lines": [{"frequency_cm-1": 59, "symmetry": "B2 (∥ b)", "relative_intensity": 0, "raman_active": true, "kinetic_energy": "Zn 33%, Na 33%, O 33%"}, {"frequency_cm-1": 59, "symmetry": "A1 (∥ c)", "relative_intensity": 0, "raman_active": true, "kinetic_energy": "Na 54%, Zn 26%"}, {"frequency_cm-1": 71, "symmetry": "B1 (∥ a)", "relative_intensity": 0, "raman_active": true, "kinetic_energy": "Na 33%, Zn 30%, O 25%"}, {"frequency_cm-1": 81, "symmetry": "A2", "relative_intensity": null, "raman_active": true, "kinetic_energy": "O 46%, Na 38%"}, {"frequency_cm-1": 85, "symmetry": "A2", "relative_intensity": null, "raman_active": true, "kinetic_energy": "Na 72%"}, {"frequency_cm-1": 86, "symmetry": "A1 (∥ c)", "relative_intensity": 0, "raman_active": true, "kinetic_energy": "O 61%, Na 22%"}, {"frequency_cm-1": 93, "symmetry": "A2", "relative_intensity": null, "raman_active": true, "kinetic_energy": "Zn 38%, O 30%, Na 22%"}, {"frequency_cm-1": 95, "symmetry": "B1 (∥ a)", "relative_intensity": 0, "raman_active": true, "kinetic_energy": "Na 59%, O 23%, Zn 16%"}, {"frequency_cm-1": 100, "symmetry": "B2 (∥ b)", "relative_intensity": 14, "raman_active": true, "kinetic_energy": "Na 63%, O 30%"}, {"frequency_cm-1": 117, "symmetry": "B1 (∥ a)", "relative_intensity": 0, "raman_active": true, "kinetic_energy": "O 45%, Zn 26%, Na 23%"}, {"frequency_cm-1": 120, "symmetry": "A2", "relative_intensity": null, "raman_active": true, "kinetic_energy": "O 37%, Na 34%, Zn 28%"}, {"frequency_cm-1": 122, "symmetry": "B1 (∥ a)", "relative_intensity": 0, "raman_active": true, "kinetic_energy": "O 46%, Na 31%"}, {"frequency_cm-1": 125, "symmetry": "A1 (∥ c)", "relative_intensity": 0, "raman_active": true, "kinetic_energy": "Na 43%, Zn 32%, O 17%"}, {"frequency_cm-1": 126, "symmetry": "B2 (∥ b)", "relative_intensity": 0, "raman_active": true, "kinetic_energy": "Na 58%, O 37%"}, {"frequency_cm-1": 132, "symmetry": "B2 (∥ b)", "relative_intensity": 0, "raman_active": true, "kinetic_energy": "Zn 66%, O 16%"}, {"frequency_cm-1": 142, "symmetry": "A2", "relative_intensity": null, "raman_active": true, "kinetic_energy": "Zn 49%, Na 30%, O 18%"}, {"frequency_cm-1": 146, "symmetry": "A1 (∥ c)", "relative_intensity": 0, "raman_active": true, "kinetic_energy": "Zn 43%, O 29%, Na 23%"}, {"frequency_cm-1": 163, "symmetry": "A2", "relative_intensity": null, "raman_active": true, "kinetic_energy": "Zn 64%, O 31%"}, {"frequency_cm-1": 163, "symmetry": "B2 (∥ b)", "relative_intensity": 1, "raman_active": true, "kinetic_energy": "O 41%, Na 31%, Zn 19%"}, {"frequency_cm-1": 176, "symmetry": "A1 (∥ c)", "relative_intensity": 0, "raman_active": true, "kinetic_energy": "Na 44%, O 29%, Zn 15%"}, {"frequency_cm-1": 179, "symmetry": "A2", "relative_intensity": null, "raman_active": true, "kinetic_energy": "Na 47%, O 33%, Si 16%"}, {"frequency_cm-1": 180, "symmetry": "B1 (∥ a)", "relative_intensity": 0, "raman_active": true, "kinetic_energy": "Na 36%, Zn 32%, O 32%"}, {"frequency_cm-1": 183, "symmetry": "A1 (∥ c)", "relative_intensity": 0, "raman_active": true, "kinetic_energy": "Na 45%, Zn 26%, O 25%"}, {"frequency_cm-1": 185, "symmetry": "B1 (∥ a)", "relative_intensity": 0, "raman_active": true, "kinetic_energy": "Na 61%, Zn 25%"}, {"frequency_cm-1": 185, "symmetry": "B2 (∥ b)", "relative_intensity": 0, "raman_active": true, "kinetic_energy": "Na 61%, O 20%"}, {"frequency_cm-1": 198, "symmetry": "A2", "relative_intensity": null, "raman_active": true, "kinetic_energy": "Na 65%, O 19%"}, {"frequency_cm-1": 200, "symmetry": "A1 (∥ c)", "relative_intensity": 0, "raman_active": true, "kinetic_energy": "Na 61%, O 23%"}, {"frequency_cm-1": 204, "symmetry": "B1 (∥ a)", "relative_intensity": 0, "raman_active": true, "kinetic_energy": "Na 56%, Zn 22%, O 22%"}, {"frequency_cm-1": 208, "symmetry": "B2 (∥ b)", "relative_intensity": 2, "raman_active": true, "kinetic_energy": "Na 70%, Zn 25%"}, {"frequency_cm-1": 214, "symmetry": "A1 (∥ c)", "relative_intensity": 0, "raman_active": true, "kinetic_energy": "Na 64%, Zn 25%"}, {"frequency_cm-1": 216, "symmetry": "A2", "relative_intensity": null, "raman_active": true, "kinetic_energy": "Na 53%, O 32%"}, {"frequency_cm-1": 225, "symmetry": "B2 (∥ b)", "relative_intensity": 8, "raman_active": true, "kinetic_energy": "Na 35%, Zn 34%, O 25%"}, {"frequency_cm-1": 236, "symmetry": "A2", "relative_intensity": null, "raman_active": true, "kinetic_energy": "Na 60%, O 17%"}, {"frequency_cm-1": 236, "symmetry": "B1 (∥ a)", "relative_intensity": 0, "raman_active": true, "kinetic_energy": "Na 67%, Zn 22%"}, {"frequency_cm-1": 247, "symmetry": "B1 (∥ a)", "relative_intensity": 17, "raman_active": true, "kinetic_energy": "O 44%, Na 42%"}, {"frequency_cm-1": 251, "symmetry": "A1 (∥ c)", "relative_intensity": 2, "raman_active": true, "kinetic_energy": "Na 65%, O 18%, Zn 17%"}, {"frequency_cm-1": 255, "symmetry": "B2 (∥ b)", "relative_intensity": 5, "raman_active": true, "kinetic_energy": "Na 60%, O 22%"}, {"frequency_cm-1": 259, "symmetry": "A1 (∥ c)", "relative_intensity": 12, "raman_active": true, "kinetic_energy": "Na 63%, O 29%"}, {"frequency_cm-1": 260, "symmetry": "A2", "relative_intensity": null, "raman_active": true, "kinetic_energy": "Na 62%, O 33%"}, {"frequency_cm-1": 261, "symmetry": "B2 (∥ b)", "relative_intensity": 0, "raman_active": true, "kinetic_energy": "Na 51%, O 43%"}, {"frequency_cm-1": 266, "symmetry": "A1 (∥ c)", "relative_intensity": 2, "raman_active": true, "kinetic_energy": "O 45%, Na 36%"}, {"frequency_cm-1": 266, "symmetry": "B1 (∥ a)", "relative_intensity": 7, "raman_active": true, "kinetic_energy": "Na 63%, O 30%"}, {"frequency_cm-1": 276, "symmetry": "A2", "relative_intensity": null, "raman_active": true, "kinetic_energy": "Na 43%, O 41%"}, {"frequency_cm-1": 278, "symmetry": "B1 (∥ a)", "relative_intensity": 0, "raman_active": true, "kinetic_energy": "Na 61%, Zn 24%"}, {"frequency_cm-1": 291, "symmetry": "B2 (∥ b)", "relative_intensity": 16, "raman_active": true, "kinetic_energy": "O 40%, Na 39%"}, {"frequency_cm-1": 295, "symmetry": "B1 (∥ a)", "relative_intensity": 22, "raman_active": true, "kinetic_energy": "O 45%, Si 19%, Zn 18%"}, {"frequency_cm-1": 310, "symmetry": "A1 (∥ c)", "relative_intensity": 0, "raman_active": true, "kinetic_energy": "O 39%, Na 29%, Zn 17%"}, {"frequency_cm-1": 311, "symmetry": "B2 (∥ b)", "relative_intensity": 2, "raman_active": true, "kinetic_energy": "O 41%, Na 24%, Si 22%"}, {"frequency_cm-1": 331, "symmetry": "A2", "relative_intensity": null, "raman_active": true, "kinetic_energy": "O 35%, Na 30%, Zn 19%"}, {"frequency_cm-1": 342, "symmetry": "B1 (∥ a)", "relative_intensity": 0, "raman_active": true, "kinetic_energy": "O 71%, Si 20%"}, {"frequency_cm-1": 343, "symmetry": "B2 (∥ b)", "relative_intensity": 0, "raman_active": true, "kinetic_energy": "O 63%, Na 20%"}, {"frequency_cm-1": 348, "symmetry": "A1 (∥ c)", "relative_intensity": 8, "raman_active": true, "kinetic_energy": "O 77%"}, {"frequency_cm-1": 353, "symmetry": "A1 (∥ c)", "relative_intensity": 11, "raman_active": true, "kinetic_energy": "O 72%"}, {"frequency_cm-1": 358, "symmetry": "B2 (∥ b)", "relative_intensity": 0, "raman_active": true, "kinetic_energy": "O 84%", "motion": "bends SiO₄ groups"}, {"frequency_cm-1": 358, "symmetry": "A2", "relative_intensity": null, "raman_active": true, "kinetic_energy": "O 61%, Na 17%"}, {"frequency_cm-1": 361, "symmetry": "A2", "relative_intensity": null, "raman_active": true, "kinetic_energy": "O 80%, Na 16%", "motion": "bends SiO₄ groups"}, {"frequency_cm-1": 364, "symmetry": "B1 (∥ a)", "relative_intensity": 0, "raman_active": true, "kinetic_energy": "O 78%"}, {"frequency_cm-1": 374, "symmetry": "B1 (∥ a)", "relative_intensity": 0, "raman_active": true, "kinetic_energy": "O 84%", "motion": "bends SiO₄ groups"}, {"frequency_cm-1": 378, "symmetry": "B2 (∥ b)", "relative_intensity": 0, "raman_active": true, "kinetic_energy": "O 75%", "motion": "turns SiO₄ groups"}, {"frequency_cm-1": 380, "symmetry": "A2", "relative_intensity": null, "raman_active": true, "kinetic_energy": "O 81%", "motion": "turns SiO₄ groups"}, {"frequency_cm-1": 385, "symmetry": "A1 (∥ c)", "relative_intensity": 0, "raman_active": true, "kinetic_energy": "O 94%", "motion": "turns SiO₄ groups"}, {"frequency_cm-1": 459, "symmetry": "B2 (∥ b)", "relative_intensity": 5, "raman_active": true, "kinetic_energy": "O 89%", "motion": "bends SiO₄ groups"}, {"frequency_cm-1": 460, "symmetry": "B1 (∥ a)", "relative_intensity": 8, "raman_active": true, "kinetic_energy": "O 85%", "motion": "bends SiO₄ groups"}, {"frequency_cm-1": 463, "symmetry": "A1 (∥ c)", "relative_intensity": 0, "raman_active": true, "kinetic_energy": "O 90%", "motion": "bends SiO₄ groups"}, {"frequency_cm-1": 473, "symmetry": "A2", "relative_intensity": null, "raman_active": true, "kinetic_energy": "O 92%", "motion": "bends SiO₄ groups"}, {"frequency_cm-1": 520, "symmetry": "A1 (∥ c)", "relative_intensity": 1, "raman_active": true, "kinetic_energy": "O 73%, Si 23%", "motion": "bends SiO₄ groups"}, {"frequency_cm-1": 525, "symmetry": "A2", "relative_intensity": null, "raman_active": true, "kinetic_energy": "O 74%, Si 25%", "motion": "bends SiO₄ groups"}, {"frequency_cm-1": 527, "symmetry": "B2 (∥ b)", "relative_intensity": 9, "raman_active": true, "kinetic_energy": "O 71%, Si 23%", "motion": "bends SiO₄ groups"}, {"frequency_cm-1": 528, "symmetry": "B1 (∥ a)", "relative_intensity": 0, "raman_active": true, "kinetic_energy": "O 72%, Si 21%", "motion": "bends SiO₄ groups"}, {"frequency_cm-1": 532, "symmetry": "B1 (∥ a)", "relative_intensity": 13, "raman_active": true, "kinetic_energy": "O 71%, Si 28%", "motion": "bends SiO₄ groups"}, {"frequency_cm-1": 538, "symmetry": "B2 (∥ b)", "relative_intensity": 5, "raman_active": true, "kinetic_energy": "O 79%, Si 18%", "motion": "bends SiO₄ groups"}, {"frequency_cm-1": 539, "symmetry": "A1 (∥ c)", "relative_intensity": 0, "raman_active": true, "kinetic_energy": "O 72%, Si 25%", "motion": "bends SiO₄ groups"}, {"frequency_cm-1": 554, "symmetry": "A2", "relative_intensity": null, "raman_active": true, "kinetic_energy": "O 73%, Si 20%", "motion": "bends SiO₄ groups"}, {"frequency_cm-1": 558, "symmetry": "A1 (∥ c)", "relative_intensity": 30, "raman_active": true, "kinetic_energy": "O 75%, Si 20%", "motion": "bends SiO₄ groups"}, {"frequency_cm-1": 563, "symmetry": "A2", "relative_intensity": null, "raman_active": true, "kinetic_energy": "O 79%, Si 16%", "motion": "bends SiO₄ groups"}, {"frequency_cm-1": 580, "symmetry": "B2 (∥ b)", "relative_intensity": 0, "raman_active": true, "kinetic_energy": "O 81%, Si 17%", "motion": "bends SiO₄ groups"}, {"frequency_cm-1": 585, "symmetry": "B1 (∥ a)", "relative_intensity": 0, "raman_active": true, "kinetic_energy": "O 84%", "motion": "bends SiO₄ groups"}, {"frequency_cm-1": 851, "symmetry": "B2 (∥ b)", "relative_intensity": 4, "raman_active": true, "kinetic_energy": "O 96%", "motion": "stretches Si–O symmetrically"}, {"frequency_cm-1": 851, "symmetry": "B1 (∥ a)", "relative_intensity": 0, "raman_active": true, "kinetic_energy": "O 98%", "motion": "stretches Si–O symmetrically"}, {"frequency_cm-1": 856, "symmetry": "A2", "relative_intensity": null, "raman_active": true, "kinetic_energy": "O 96%", "motion": "stretches Si–O symmetrically"}, {"frequency_cm-1": 858, "symmetry": "A1 (∥ c)", "relative_intensity": 6, "raman_active": true, "kinetic_energy": "O 97%", "motion": "stretches Si–O symmetrically"}, {"frequency_cm-1": 875, "symmetry": "A1 (∥ c)", "relative_intensity": 10, "raman_active": true, "kinetic_energy": "O 59%, Si 41%", "motion": "stretches Si–O antisymmetrically"}, {"frequency_cm-1": 882, "symmetry": "B2 (∥ b)", "relative_intensity": 79, "raman_active": true, "kinetic_energy": "O 62%, Si 38%", "motion": "stretches Si–O antisymmetrically"}, {"frequency_cm-1": 886, "symmetry": "A1 (∥ c)", "relative_intensity": 17, "raman_active": true, "kinetic_energy": "O 60%, Si 40%", "motion": "stretches Si–O antisymmetrically"}, {"frequency_cm-1": 893, "symmetry": "A2", "relative_intensity": null, "raman_active": true, "kinetic_energy": "O 60%, Si 40%", "motion": "stretches Si–O antisymmetrically"}, {"frequency_cm-1": 893, "symmetry": "B1 (∥ a)", "relative_intensity": 100, "raman_active": true, "kinetic_energy": "O 58%, Si 42%", "motion": "stretches Si–O antisymmetrically"}, {"frequency_cm-1": 898, "symmetry": "A2", "relative_intensity": null, "raman_active": true, "kinetic_energy": "O 59%, Si 41%", "motion": "stretches Si–O antisymmetrically"}, {"frequency_cm-1": 898, "symmetry": "B1 (∥ a)", "relative_intensity": 4, "raman_active": true, "kinetic_energy": "O 60%, Si 40%", "motion": "stretches Si–O antisymmetrically"}, {"frequency_cm-1": 903, "symmetry": "A1 (∥ c)", "relative_intensity": 73, "raman_active": true, "kinetic_energy": "O 60%, Si 40%", "motion": "stretches Si–O antisymmetrically"}, {"frequency_cm-1": 903, "symmetry": "B2 (∥ b)", "relative_intensity": 26, "raman_active": true, "kinetic_energy": "O 58%, Si 42%", "motion": "stretches Si–O antisymmetrically"}, {"frequency_cm-1": 949, "symmetry": "A2", "relative_intensity": null, "raman_active": true, "kinetic_energy": "O 60%, Si 40%", "motion": "stretches Si–O antisymmetrically"}, {"frequency_cm-1": 966, "symmetry": "B1 (∥ a)", "relative_intensity": 8, "raman_active": true, "kinetic_energy": "O 60%, Si 40%", "motion": "stretches Si–O antisymmetrically"}, {"frequency_cm-1": 994, "symmetry": "B2 (∥ b)", "relative_intensity": 0, "raman_active": true, "kinetic_energy": "O 59%, Si 40%", "motion": "stretches Si–O antisymmetrically"}]}, "ground_state": {"method": "r²SCAN", "program": "dft", "energy_above_hull_meV_per_atom": 0, "magnetic_order": "none"}, "notes_on_the_results": {"notes": ["The Born charges, as means over directions and each element's atoms, are 1.05 for Na, 1.99 for Zn, 2.89 for Si and −1.75 for O. A line's dipole needn't follow from the mean Born charges, since their principal values run from −2.58 to −1.24 for O."]}, "run_times": {"this_property": ["r²SCAN DFPT Γ-point phonons, permittivity and Born charges with their ground state (32 atoms, 36 k-points, further k-points of its own for the field's response): 3.0 min on 16 vCPUs (Intel Xeon)."]}}